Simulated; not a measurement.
{"formula": "Li4RaN2", "space_group": "I4_1/amd", "property": "refractive index and optical absorption", "method": {"name": "r²SCAN by independent particles, moved to HSE06's gap, without excitons, local fields, phonons or spin–orbit coupling", "program": "dft", "known_error": "In our tests on 54 crystals with direct gaps over 1.2 eV, it missed the refractive index measured below the gap by 3% on average, while Abbe numbers were about a quarter too high, and absorption near the edge was often only half the measured."}, "notes": ["The onsets share the error of HSE06's gap. In our tests on 150 semiconductors to which it gave 1 to 4 eV, HSE06 missed the measured gap by 0.3 eV on average, and was up to about 1 eV too narrow in ionic ones.", "The remaining notes are on the crystal's structure and ground state.", "Nearly all the compounds of Ra from which the hull is built are copies of like elements' compounds, so a missing competing phase is likelier than usual."], "caution": "Some of these results are doubtful; see the notes after them.", "values": {"refractive_index_at_long_wavelengths": 2.49, "electronic_permittivity": 6.22, "refractive_index_at_589_nm": 2.79, "refractive_index_at_589_nm_by_polarisation": {"across c": 2.69, "along c": 3.01}, "birefringence_at_long_wavelengths": 0.237, "birefringence_at_589_nm": 0.323, "abbe_number": null, "onset_of_direct_absorption_at_1_per_μm_eV": 1.48, "onset_above_band_gap_eV": 0.47, "onset_of_direct_absorption_at_10_per_μm_eV": 2.47, "direct_absorption_at_589_nm_per_μm": 5.7, "efficiency_of_an_ideal_solar_cell_0.5_μm_thick_by_direct_absorption_percent": 19.4}, "structure": {"origin_choice": 2, "cell": {"a": 3.871, "c": 28.866}, "sites": [["Li", "8e", 0, 0.25, 0.2971], ["Li", "8e", 0, 0.25, 0.7705], ["Ra", "4a", 0, 0.75, 0.125], ["N", "8e", 0, 0.25, 0.052]], "relaxed_in": "r²SCAN", "starting_structure": "a guess, made by putting other elements into another crystal's structure, with its cell estimated from like compounds, by learned potentials and a fit to DFT's volumes"}, "ground_state": {"method": "r²SCAN", "program": "dft", "energy_above_hull_meV_per_atom": 16, "magnetic_order": "none"}, "notes_on_the_results": {"notes": ["Every transition is moved up by 0.47 eV, which makes the least direct gap 1.44 eV, as in HSE06. The band gap in HSE06 is 1.01 eV, and without phonons nothing is absorbed between the two.", "The transition across r²SCAN's least direct gap, at Γ, is weak: its Kane energy 2|p|²/m is 0.65 eV, as a mean over polarisations (0.98 across c and 0.00 along c). That is summed over the 2 transitions within about 0.03 eV of the lowest. The first transition at that point whose mean Kane energy is 1 eV or more lies 0.04 eV higher.", "The polarisations' onsets lie close together: their spread, from where one reaches 1 per μm to where all do, is 0.02 eV.", "Up to 8 eV, the mean ε₂, smoothed by 0.1 eV, has peaks of 8.8 at 3.7 eV and 3.0 at 7.3 eV.", "Light of 589 nm lies above the direct gap, so the index there is the real part of a complex one, which we haven't tested and which can change fast with the wavelength. The mean index rises by 0.3111 from 656 to 486 nm, for an Abbe number of 5.8, which doesn't count, since the crystal absorbs at or near those wavelengths.", "Sunlight (AM1.5G) offers 47.4 mA/cm² above the band gap of 1.01 eV, of which a film 500 nm thick on a mirror, with no reflection at its front, absorbs 29.6 by direct transitions. With only the radiative loss of a perfect absorber with that gap, a film's efficiency would be 19.4%. With so indirect a gap a real film also absorbs with a phonon's help, as silicon does, and could be far more efficient.", "Spin–orbit coupling, which is left out, narrows the least direct gap by 0.05 eV, and may move the onsets by as much.", "The remaining notes are on the crystal's structure and ground state.", "At its size, the gap in r²SCAN is typically 20 to 40% too narrow, by our tests, and can be under half the real one."]}, "run_times": {"this_property": ["HSE06 single point with band energies (14 atoms, 81 k-points, bands at 5 k-points): 19 s on 16 vCPUs (Intel Xeon).", "r²SCAN single point with independent-particle optics, 2 runs (14 atoms, 243 k-points): 28 s (1 k-point for the optics, 29 empty bands) and 4.4 min (56 empty bands, k·p interpolation between the k-points) on 4 vCPUs (Intel Xeon).", "Together these used 25 vCPU-minutes."]}}